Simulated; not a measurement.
{"formula": "Li2In2SiSe6", "space_group": "Cc", "property": "point defect", "of": {"defect": "Si on In's site", "site": ["In", "4a", 0.0222, 0.4035, 0.3127]}, "method": {"name": "HSE06 supercell at one k-point, with the atoms held where r²SCAN+rVV10 left them after a search in PBEsol, and corrected for its size", "program": "VASP 6.6.1, with our DFT code for the band gap and the permittivities, and pydefect 0.10.1 for the correction"}, "notes": ["Charges from +1 to −1 were calculated, in a supercell of 66 atoms whose images lie 12.6 Å apart. There, at one mean-value k-point, away from Γ, VASP relaxed twelve defect structures with PBEsol, and then, with r²SCAN+rVV10, the best at each charge that the defect held. A relaxation stops, often at its first step in the second functional, once it is predicted to gain under 4 meV more in the first or 8 meV in the second, and that gain is counted. One that runs out of steps may have up to 50 meV left. The size correction (after Kumagai and Oba) uses a static permittivity of 8.8 to 10.7 by axis. Of two sites it is on the one that is lowest at a charge of +1, by 0.00 eV in PBEsol. Its other charges were started only there, and on another site its levels may differ.", "Only the nearest neighbours are listed, so longer bonds may be left out.", "The remaining notes are on the crystal's structure and ground state.", "The gap in r²SCAN+rVV10 is typically 20 to 30% too narrow, by our tests."], "caution": "Some of these results are doubtful; see the notes after them.", "structure": {"cell": {"a": 12.67, "b": 7.368, "c": 12.614, "beta": 109.92}, "sites": [["Li", "4a", 0, 0.1016, 0], ["Li", "4a", 0.2102, 0.3007, 0.6654], ["In", "4a", 0.0222, 0.4035, 0.3127], ["In", "4a", 0.3441, 0.0674, 0.0095], ["Si", "4a", 0.2749, 0.2328, 0.2516], ["Se", "4a", 0.0178, 0.2544, 0.4978], ["Se", "4a", 0.1979, 0.2638, 0.0627], ["Se", "4a", 0.2044, 0.0191, 0.8029], ["Se", "4a", 0.2305, 0.4795, 0.335], ["Se", "4a", 0.3959, 0.2364, 0.6222], ["Se", "4a", 0.4635, 0.2485, 0.3021]], "relaxed_in": "r²SCAN+rVV10", "starting_structure": "a measured one from the Crystallography Open Database"}, "values": {"host_band_gap_eV": 2.46, "stable_charges": null, "transition_levels": [{"charges": "+1/0", "above_valence_band_eV": null, "below_conduction_band_eV": null}, {"charges": "0/-1", "above_valence_band_eV": null, "below_conduction_band_eV": null}]}, "ground_state": {"method": "r²SCAN+rVV10", "program": "our DFT code", "energy_above_hull_meV_per_atom": 0, "magnetic_order": "none"}, "notes_on_the_results": {"notes": ["VASP then ran HSE06 on four of the defect's structures and on the perfect cell, with the atoms held. Those are the states that were stable in r²SCAN or might become so, and the hybrid hasn't tested any other charge. The valence-band top is the perfect cell's highest level, moved by r²SCAN's step from its k-point to the true top, and the gap of 2.5 eV is HSE06's by our DFT code.", "As the Fermi level rises through the gap, the defect's charge seems to go from +1 to 0, then −1. (+1/0) isn't settled: at a charge of 0, the study in r²SCAN, with self-interaction taken out, traps its electron, and the hybrid binds it less than that study does, and by under 0.6 eV if at all, on a structure from that study. Whatever that state's energy, the charges +1 and −1 cross 2.41 eV above the valence-band top and 0.05 eV below the conduction-band bottom, so the donor level is at least that deep. (0/−1) isn't settled: at a charge of 0, the study in r²SCAN, with self-interaction taken out, traps its electron, and the hybrid binds it less than that study does, and by under 0.6 eV if at all, on a structure from that study. The charge of −1 may not be stable at all, since the state at a charge of 0 may lie lower.", "Counting from the valence-band top, the study from r²SCAN+rVV10's energies, in the same gap, has (+1/0) at 2.06 eV. That study's energy at a charge of 0 isn't plain r²SCAN's, whose self-interaction tends to spread a carrier. The trapped electron's energy is taken from its orbital, as calculated in the same structure without that carrier. Not all of that study's levels are settled.", "At a charge of +1, it has 4 Se at 2.32 Å, where In had 4 Se at 2.60 to 2.64 Å. At a charge of −1, it has 4 Se at 2.52 to 2.96 Å, where In had 4 Se at 2.60 to 2.64 Å, and lies 0.3 Å off the site.", "With self-interaction taken out, the study in r²SCAN traps an electron 0.39 eV from the conduction-band bottom, at a charge of 0. Methods can differ by half an eV or more on such a carrier, even on one structure.", "These further numbers aren't settled. A state at a charge of 0 isn't counted, since a carrier is bound less than in r²SCAN with its self-interaction taken out. If it is counted, then by HSE06's own states, at +1, 0 and −1, the metastable (+1/0) lies 0.01 eV below the conduction-band bottom.", "No starting structure put a second electron into the first one's distortion, so a state with two may lie lower than any here, which would deepen its level or add one.", "HSE06 often makes so wide a gap too narrow, by a few tenths of an eV or, in the widest, by over 2 eV, so levels may lie further from one edge or both than is given, and one just inside the true gap may be missed."], "on_the_method": {"known_error": "This sort of defect wasn't checked systematically, but donors' levels deeper than 0.1 eV were 0.3 eV from measured ones on average, and anion vacancies' 0.5 eV."}}, "run_times": {"this_property": ["Our DFT code, r²SCAN single point (22 atoms, 24 k-points): 23 s on 4 vCPUs (AMD EPYC).", "Our DFT code, r²SCAN single point (22 atoms, 75 k-points): 15 s on 16 vCPUs (AMD EPYC).", "Our DFT code, r²SCAN single point with band energies (22 atoms, 24 k-points, bands at 54 k-points): 36 s on 16 vCPUs (Intel Xeon).", "Our DFT code, r²SCAN single point with band energies (22 atoms, 24 k-points, bands at 5 k-points): 22 s on 4 vCPUs (AMD EPYC).", "Our DFT code, HSE06 single point (22 atoms, 24 k-points): 2.8 min on 32 vCPUs (Intel Xeon).", "Our DFT code, r²SCAN single point with band energies (22 atoms, 32 k-points, bands at 4 k-points): 57 s on 4 vCPUs (Intel Xeon).", "Our DFT code, r²SCAN DFPT Γ-point phonons, permittivity and Born charges with their ground state (22 atoms, 30 k-points, further k-points of its own for the field's response): 7.0 min on 16 vCPUs (Intel Xeon).", "pydefect, finite-size charge corrections, 20 runs: 2 to 3 s each on 4 vCPUs (Intel Xeon), summing to 45 s.", "Its runs, timed or not, include those on the perfect crystal, and the semilocal search for the defect's structures."]}}